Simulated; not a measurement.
{"material": "amorphous Ge₃₄Te₃₅Se₃₁", "nominal_atomic_percent": {"Ge": 34.0, "Se": 31.0, "Te": 35.0}, "how_its_cells_were_made": "A learned potential (a NEP) cooled 6 melts of about 100 atoms (starting temperature 1200 K) at 0.7 K/ps, under 0.3 GPa, and another, PET-MAD, annealed them. VASP, in r²SCAN+rVV10 without spin, then relaxed each glass's atoms and volume at 0 K. The melts were cooled under a load, which was chosen to bring six trial glasses near their measured densities. So fast a quench leaves more disorder than a real glass has, and the composition may really crystallise or unmix.", "cell": "Number 1 of 6. One cell's values scatter about the glass's.", "atoms_in_the_cell": {"Ge": 34, "Se": 31, "Te": 35}, "structure": {"method": "A learned potential's quench, last relaxed in r²SCAN+rVV10 by our DFT code.", "cubic_cell_side_angstrom": 14.667, "positions_angstrom": {"Ge": [[14.35, 7.85, 4.43], [12.7, 1.32, 5.61], [14.19, 1.18, 2.27], [13.41, 10.76, 8.0], [9.5, 5.92, 12.01], [9.36, 7.0, 8.85], [14.38, 3.93, 6.79], [3.73, 1.59, 9.9], [4.28, 9.57, 0.8], [8.66, 12.63, 11.56], [12.54, 5.01, 12.97], [3.93, 12.75, 9.48], [7.79, 10.34, 14.65], [4.67, 0.87, 6.59], [14.32, 4.35, 10.18], [6.01, 5.9, 10.84], [11.68, 13.52, 9.8], [1.3, 10.25, 13.41], [10.42, 12.03, 14.49], [1.26, 7.26, 7.95], [7.01, 8.47, 2.97], [12.86, 5.61, 1.83], [6.18, 3.0, 13.52], [7.1, 14.57, 10.04], [10.48, 0.78, 6.67], [4.98, 9.24, 11.06], [9.78, 3.0, 3.92], [8.8, 6.45, 5.28], [6.96, 12.12, 5.84], [1.5, 9.45, 9.48], [2.93, 1.87, 3.44], [6.09, 7.8, 7.61], [13.98, 3.2, 13.78], [9.29, 3.12, 14.44]], "Se": [[12.41, 7.67, 3.14], [10.8, 7.56, 10.53], [3.55, 2.72, 5.6], [12.67, 4.42, 8.54], [13.25, 13.16, 8.07], [10.96, 3.91, 11.65], [9.11, 5.23, 3.28], [7.28, 4.65, 0.06], [6.53, 7.7, 12.25], [13.9, 7.11, 6.64], [7.96, 1.89, 12.5], [4.55, 6.95, 9.28], [8.83, 2.42, 6.05], [12.61, 1.97, 0.66], [10.08, 11.81, 9.76], [8.21, 8.23, 0.92], [4.87, 14.42, 11.27], [7.93, 8.89, 8.54], [9.48, 10.42, 12.92], [2.98, 14.44, 7.86], [0.75, 2.88, 3.39], [14.5, 1.41, 7.07], [14.12, 6.23, 11.64], [8.56, 8.76, 4.73], [8.55, 12.14, 1.34], [13.01, 14.45, 3.8], [2.06, 10.3, 1.03], [11.6, 9.88, 6.73], [13.73, 9.39, 9.88], [4.7, 2.87, 2.2], [10.51, 6.26, 6.88]], "Te": [[4.83, 1.26, 0.22], [2.43, 8.31, 11.98], [13.46, 9.37, 13.68], [8.94, 1.43, 2.09], [9.45, 13.32, 5.41], [5.88, 14.32, 4.7], [4.59, 7.0, 0.54], [10.41, 14.22, 13.07], [6.07, 2.06, 8.45], [8.11, 4.83, 9.72], [4.44, 9.48, 6.55], [12.27, 3.67, 4.59], [10.49, 1.12, 9.25], [1.77, 6.83, 3.23], [12.46, 10.9, 1.01], [4.45, 4.04, 11.81], [14.43, 2.05, 11.47], [11.67, 11.63, 4.93], [3.03, 7.14, 5.98], [5.46, 10.94, 13.5], [1.78, 4.62, 8.66], [5.39, 6.45, 3.16], [2.24, 12.55, 12.68], [0.57, 6.54, 0.61], [1.04, 14.31, 0.94], [11.21, 6.61, 14.51], [5.53, 10.61, 2.84], [1.04, 10.92, 6.7], [2.84, 13.95, 3.05], [0.87, 12.88, 10.31], [13.08, 13.37, 11.98], [1.61, 4.1, 14.51], [0.01, 10.45, 4.21], [6.49, 12.3, 8.48], [6.51, 5.65, 6.18]]}}, "density": {"method": "The volume that VASP's r²SCAN+rVV10 gave after the learned potential's quench.", "known_error": "It was about 4% under the measured density in 32 chalcogenide glasses and films.", "g_per_cm3": 4.94}, "thermal_conductivity": {"method": "Calculated by the harmonic theory of Allen and Feldman, in r²SCAN+rVV10 without spin, by our plane-wave PAW DFT code. That relaxed the cell's atoms again at its volume, to 0.003 eV/Å, and found its force constants by perturbation theory, at 300 eV and Γ. They were interpolated to 4×4×4 wavevectors, with the long-ranged forces of the Born charges. A mode's diffusivity sums its couplings to the others by the heat flux, and we gave that sum's delta function a Gaussian's standard deviation of 0.34 meV, which is four spacings of the lower half of the modes. The modes have Bose–Einstein statistics, and the structure is frozen at every temperature. Anharmonicity, the long free paths of sound waves, any electrons' heat and a film's interfaces are left out.", "known_error": "It usually reads low, and it failed its check on changes. For about 35 chalcogenide glasses and films at room temperature, it gave a median of about 0.75 of the measured value, and 0.6 to 1.15 for eight in ten. Most bulk selenides read about 0.7, as did Ge₂Sb₂Te₅, the best-measured film, while one laboratory's films and two Te-rich glasses mostly read high. It followed the changes among bulk Ge–Ga–Se glasses, but among like tellurides it did worse than assuming none. Other temperatures are unchecked, and many such glasses soften or crystallise below 600 K.", "at_300_k_w_per_m_k": 0.137, "along_x_y_and_z_at_300_k_w_per_m_k": [0.139, 0.0971, 0.174], "by_temperature_w_per_m_k": {"100 K": 0.126, "150 K": 0.132, "200 K": 0.135, "250 K": 0.136, "300 K": 0.137, "400 K": 0.137, "500 K": 0.138, "600 K": 0.138}}, "dielectric_response": {"method": "Perturbation theory in r²SCAN+rVV10 by our DFT code, on one shifted k-point, with the ions' part from the harmonic modes at Γ. One soft mode can dominate that part in a cell.", "known_error": "These weren't checked against measurements, and defect levels in a quenched cell's gap can inflate them. In 99 chalcogenide cells the electronic constant was a median 6% above that of a method in VASP, and the static one 9%. In this cell, the program warned that the k-points may be too few for this response.", "electronic_dielectric_constant": 11.1, "static_dielectric_constant": 18.6, "mean_born_charges_e": {"Ge": 2.25, "Se": -1.58, "Te": -0.79}}, "run_times": ["r²SCAN+rVV10 relaxation, perturbation theory with a field and Allen–Feldman sums in our DFT code (100 atoms): 1,242 s on 16 vCPUs (AMD EPYC)."]}